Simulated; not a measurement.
{"formula": "BaB2S4", "space_group": "Cc", "property": "phonon spectrum", "method": {"name": "harmonic phonons by finite displacements in r²SCAN", "program": "The DFT code for the forces and phonopy 4.13 for the interpolation, with our own scripts for the force constants and sums", "known_error": "In our tests of r²SCAN on insulators without moments, the highest optical frequency at Γ, without any longitudinal shift, was typically 1.3% from the measured one (91 crystals) and the entropy at 298 K 1.2% (62), with nine in ten within about 6 and 4%, but one soft polar mode was 30% too low."}, "notes": ["The force constants are from frozen waves at 6 distinct wavevectors, on a superlattice that is at least 12 Å across.", "The LO–TO splitting is from Born charges and ε∞ found by perturbation theory with r²SCAN.", "The optical frequencies at Γ are without the shift of the longitudinal modes.", "The sums over the modes are given whether or not the crystal survives to each temperature, and leave out anharmonicity and thermal expansion.", "An instability between the calculated wavevectors could be missed, as could a weak one to a uniform strain.", "The Debye temperature is that of a Debye spectrum with the same mean frequency, and can lie far from the usual one, which rests on the sound waves.", "The dispersion's lines are in the reciprocal axes of the conventional cell, and run from Γ up to the wave that doubles the primitive cell. A point with * is interpolated, which is least sure for the lowest branches, and can make a real mode imaginary. At ζ = 0 the longitudinal modes have their shift for that direction.", "Wavevectors q are in the reciprocal axes of the conventional cell. After ≡ comes the shortest equivalent one.", "The remaining notes are on the crystal's structure and ground state.", "The gap in r²SCAN is typically 20 to 30% too narrow, by our tests."], "structure": {"cell": {"a": 6.744, "b": 15.818, "c": 6.059, "beta": 110.32}, "sites": [["Ba", "4a", 0, 0.1539, 0], ["B", "4a", 0.0714, 0.481, 0.9009], ["B", "4a", 0.312, 0.1331, 0.5866], ["S", "4a", 0.1202, 0.2154, 0.5373], ["S", "4a", 0.2484, 0.4875, 0.7144], ["S", "4a", 0.3165, 0.0497, 0.7935], ["S", "4a", 0.4771, 0.1351, 0.4037]], "relaxed_in": "r²SCAN", "starting_structure": "a measured one from the Crystallography Open Database"}, "values": {"has_imaginary_modes": false, "highest_frequency_cm-1": 916, "optical_frequencies_at_gamma_cm-1": [63, 63, 70, 80, 88, 90, 106, 111, 123, 143, 150, 171, 172, 197, 214, 236, 238, 258, 269, 272, 299, 305, 376, 398, 421, 436, 446, 463, 474, 610, 613, 636, 648, 723, 764, 875, 890, 897, 907], "highest_longitudinal_frequency_at_gamma_cm-1": 916, "frequencies_at_zone_boundary_cm-1": {"q = (1/2, 1/2, 0)": [23, 43, 49, 55, 64, 77, 83, 84, 97, 110, 115, 136, 138, 151, 168, 174, 199, 215, 233, 237, 257, 269, 276, 301, 305, 375, 396, 420, 436, 446, 464, 473, 612, 616, 636, 649, 722, 770, 879, 891, 900, 910], "q = (1, 0, 1/2) ≡ (0, 1, 1/2)": [38, 38, 57, 57, 78, 78, 95, 95, 108, 108, 131, 131, 140, 140, 185, 185, 208, 208, 223, 223, 253, 253, 307, 307, 356, 356, 398, 398, 439, 439, 470, 470, 610, 610, 662, 662, 717, 717, 885, 885, 905, 905], "q = (0, 0, 1/2)": [41, 41, 63, 63, 79, 79, 91, 91, 108, 108, 128, 128, 147, 147, 185, 185, 203, 203, 222, 222, 254, 254, 306, 306, 357, 357, 399, 399, 439, 439, 469, 469, 609, 609, 664, 664, 716, 716, 888, 888, 902, 902], "q = (1, 0, 0) ≡ (0, 1, 0)": [42, 45, 46, 56, 59, 66, 84, 89, 96, 104, 114, 132, 147, 147, 166, 170, 198, 215, 234, 236, 256, 271, 272, 300, 306, 375, 398, 423, 436, 446, 466, 472, 614, 626, 638, 648, 723, 766, 877, 893, 905, 915], "q = (1/2, 1/2, 1/2)": [46, 57, 64, 67, 78, 82, 83, 90, 109, 110, 122, 130, 145, 148, 182, 186, 203, 206, 221, 223, 255, 256, 306, 307, 355, 357, 396, 396, 439, 440, 468, 470, 609, 610, 657, 658, 718, 720, 885, 897, 900, 905]}, "dispersion_cm-1": {"(ζ, 0, 0)": {"ζ = 0": [0, 0, 0, 63, 65, 70, 80, 89, 101, 106, 114, 139, 143, 150, 171, 172, 197, 214, 236, 238, 258, 269, 272, 299, 305, 376, 399, 421, 436, 446, 463, 474, 610, 613, 636, 649, 723, 773, 882, 890, 897, 912], "ζ = 1/2*": [29, 36, 53, 55, 64, 75, 81, 83, 99, 112, 113, 135, 140, 151, 171, 172, 199, 215, 234, 236, 257, 269, 276, 301, 305, 375, 396, 420, 436, 446, 464, 473, 613, 615, 636, 649, 722, 771, 880, 890, 900, 909], "ζ = 1": [42, 45, 46, 56, 59, 66, 84, 89, 96, 104, 114, 132, 147, 147, 166, 170, 198, 215, 234, 236, 256, 271, 272, 300, 306, 375, 398, 423, 436, 446, 466, 472, 614, 626, 638, 648, 723, 766, 877, 893, 905, 915]}, "(0, ζ, 0)": {"ζ = 0": [0, 0, 0, 63, 64, 72, 88, 90, 92, 111, 115, 123, 149, 151, 171, 172, 197, 216, 236, 238, 258, 269, 272, 299, 305, 376, 398, 421, 435, 446, 463, 474, 613, 626, 640, 648, 723, 764, 875, 896, 907, 912], "ζ = 1/2*": [23, 29, 39, 58, 62, 68, 85, 90, 96, 108, 114, 127, 148, 150, 168, 172, 197, 216, 234, 238, 257, 270, 272, 299, 305, 376, 398, 422, 436, 446, 464, 473, 613, 626, 639, 648, 723, 765, 876, 895, 905, 914], "ζ = 1": [42, 45, 46, 56, 59, 66, 84, 89, 96, 104, 114, 132, 147, 147, 166, 170, 198, 215, 234, 236, 256, 271, 272, 300, 306, 375, 398, 423, 436, 446, 466, 472, 614, 626, 638, 648, 723, 766, 877, 893, 905, 915]}, "(0, 0, ζ)": {"ζ = 0": [0, 0, 0, 63, 63, 70, 80, 88, 99, 106, 111, 131, 143, 150, 172, 180, 199, 214, 237, 238, 258, 269, 272, 299, 307, 376, 398, 421, 436, 446, 463, 474, 610, 616, 636, 666, 723, 765, 880, 890, 897, 915], "ζ = 1/4*": [28, 36, 56, 61, 70, 70, 87, 88, 105, 114, 119, 136, 139, 146, 174, 176, 211, 212, 226, 231, 258, 259, 276, 310, 322, 379, 399, 408, 437, 442, 467, 472, 608, 613, 643, 669, 718, 744, 883, 892, 896, 911], "ζ = 1/2": [41, 41, 63, 63, 79, 79, 91, 91, 108, 108, 128, 128, 147, 147, 185, 185, 203, 203, 222, 222, 254, 254, 306, 306, 357, 357, 399, 399, 439, 439, 469, 469, 609, 609, 664, 664, 716, 716, 888, 888, 902, 902]}}, "density_of_states": {"bin_width_cm-1": 50, "percent_of_modes": [5, 15, 14, 5, 9, 7, 5, 6, 6, 5, 0, 0, 7, 3, 4, 1, 0, 6, 4]}, "mean_frequency_cm-1": 345, "mean_frequency_by_element_cm-1": {"Ba": 73, "B": 629, "S": 271}, "debye_temperature_of_the_mean_frequency_K": 662, "widest_gap_cm-1": 132, "branch_groups": [{"branches": 14, "range_cm-1": [0, 153], "kinetic_energy_percent": {"S": 53, "Ba": 42}}, {"branches": 2, "range_cm-1": [166, 189], "kinetic_energy_percent": {"S": 90}}, {"branches": 4, "range_cm-1": [197, 238], "kinetic_energy_percent": {"S": 92}}, {"branches": 6, "range_cm-1": [253, 379], "kinetic_energy_percent": {"S": 89, "B": 11}}, {"branches": 2, "range_cm-1": [395, 423], "kinetic_energy_percent": {"S": 91}}, {"branches": 2, "range_cm-1": [435, 446], "kinetic_energy_percent": {"B": 80, "S": 20}}, {"branches": 2, "range_cm-1": [463, 474], "kinetic_energy_percent": {"S": 96}}, {"branches": 2, "range_cm-1": [606, 626], "kinetic_energy_percent": {"B": 83, "S": 17}}, {"branches": 2, "range_cm-1": [636, 669], "kinetic_energy_percent": {"B": 83, "S": 17}}, {"branches": 2, "range_cm-1": [714, 773], "kinetic_energy_percent": {"B": 88, "S": 12}}, {"branches": 4, "range_cm-1": [875, 916], "kinetic_energy_percent": {"B": 84, "S": 16}}], "zero_point_energy_meV_per_atom": 64.2, "vibrational_free_energy_meV_per_atom": {"50 K": 64, "100 K": 60, "200 K": 47, "298 K": 25, "600 K": -78, "1000 K": -269}, "vibrational_entropy_J_per_K_mol_atoms": {"50 K": 3.4, "100 K": 8.7, "200 K": 17.7, "298 K": 24.7, "600 K": 39.6, "1000 K": 51.7}, "isochoric_heat_capacity_J_per_K_mol_atoms": {"50 K": 5.3, "100 K": 10.2, "200 K": 15.9, "298 K": 19.2, "600 K": 23.0, "1000 K": 24.2}, "isochoric_specific_heat_at_298_K_J_per_g_K": 0.467, "mean_on_site_force_constant_N_per_m": {"Ba": 53, "B": 287, "S": 199}, "rms_displacement_along_one_axis_at_298_K_Å": {"Ba": 0.137, "B": 0.112, "S": 0.125}, "rms_displacement_along_one_axis_at_0_K_Å": {"Ba": 0.045, "B": 0.06, "S": 0.056}, "rms_displacement_by_axis_at_298_K_Å": {"Ba": {"a": 0.147, "b": 0.132, "c": 0.118}, "B": {"a": 0.12, "b": 0.111, "c": 0.095}, "S": {"a": 0.127, "b": 0.127, "c": 0.105}}}, "ground_state": {"method": "r²SCAN", "program": "dft", "energy_above_hull_meV_per_atom": 0, "magnetic_order": "none"}, "notes_on_the_results": {"notes": ["The zone's boundary is listed only where a wave doubles the cell. The softest mode there has 61% of its kinetic energy on Ba and 36% on S. S moves furthest."]}, "run_times": {"this_property": ["r²SCAN single point (14 atoms, 80 k-points): 23 s on 4 vCPUs (AMD EPYC).", "r²SCAN single point, 189 runs: from 7 s to 25 s (both of those: 14 atoms, 80 k-points) on 16 vCPUs, summing to 45 min.", "r²SCAN DFPT permittivity and Born charges with their ground state (14 atoms, 36 k-points, further k-points of its own for the field's response): 20 s on 16 vCPUs (AMD EPYC).", "phonopy, phonon spectrum and thermal properties from given force constants (14 atoms): 6 s on 4 vCPUs (Intel Xeon).", "phonopy, phonon density of states from given force constants (14 atoms): 3 s on 4 vCPUs (Intel Xeon).", "phonopy, phonon dispersion from given force constants (14 atoms): 2 s on 4 vCPUs (Intel Xeon).", "Together these used 12 vCPU-hours."]}}